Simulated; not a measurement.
{"formula": "Tl2InSbCl6", "space_group": "R3", "property": "spin–orbit splittings at the band edges", "method": {"name": "r²SCAN with spin–orbit coupling", "program": "dft", "known_error": "In our tests on 11 semiconductors with no atom heavier than tellurium, r²SCAN's split-off energies were typically 5% under the measured ones (in Carrier and Wei, arXiv:cond-mat/0403409), while its gaps are usually too narrow, and its spin splittings have had only one test against measurement (Sakano et al., arXiv:1205.3005)."}, "notes": ["The bands, and so the gap, were made self-consistent with spin–orbit coupling, with no atom moved.", "Coordinates of k are in the reciprocal axes of the conventional cell.", "The remaining notes are on the crystal's structure and ground state.", "Without spin–orbit coupling, the gap in r²SCAN+rVV10 of a halide of Tl or Pb is typically about 10% too narrow.", "With spin–orbit coupling a gap in r²SCAN+rVV10 is usually too narrow, so it needn't be nearer the real one than the gap without."], "caution": "The crystal's structure or ground state is in some doubt; see the notes after the results.", "structure": {"cell": {"a": 8.055, "c": 15.949}, "sites": [["Tl", "3a", 0, 0, 0], ["Tl", "3a", 0, 0, 0.4695], ["In", "3a", 0, 0, 0.2505], ["Sb", "3a", 0, 0, 0.7354], ["Cl", "9b", -0.0289, 0.3798, 0.4746], ["Cl", "9b", 0.101, 0.6904, 0.3071]], "relaxed_in": "r²SCAN+rVV10", "starting_structure": "a calculated one from the Alexandria database"}, "values": {"r²SCAN_gap_without_the_coupling_eV": 2.4, "r²SCAN_gap_with_the_coupling_eV": 2.25, "valence_top_at": "near k = (0.02, 0.02, 0)", "conduction_bottom_at": "near k = (0.21, 0.54, 0.54)", "valence_spin_splitting_meV": 11, "valence_spin_splitting_coefficient_α_eV_Å": 0.17, "conduction_spin_splitting_meV": 33}, "ground_state": {"method": "r²SCAN+rVV10", "program": "dft", "energy_above_hull_meV_per_atom": 141, "magnetic_order": "none"}, "notes_on_the_results": {"notes": ["Without the coupling, neither edge is a threefold level that lies clear of the other bands, so no split-off energy is given.", "Spins at the valence edge: the band's two branches lie 11 meV apart. The edge lies 0.033 Å⁻¹ from Γ, where time reversal makes them meet, and 2.0 meV higher than the band there. Near Γ they part by 2αk, with a linear coefficient α of 0.17 eV Å across [0 0 1] and next to nothing along it. The spins circle round the point at right angles to k, in Rashba's pattern. Their component along any one axis makes up at most 50% of their squared length, with each direction of k weighted by its splitting squared. Rashba's pattern makes up 90% of the spins' squared length, with the same weights.", "Spins at the conduction edge: the band's two branches lie 33 meV apart. The edge is a valley away from the k-points at which time reversal makes them meet, so it has no linear coefficient. Of such points the band comes nearest to the edge at the zone-boundary point k = (0, 0.5, 1), 95 meV higher, near which its branches part by 2αk, with α of 0.28 eV Å roughly along [3 3 −2], 0.18 roughly along [1 3 1], and next to nothing at right angles to both.", "The remaining notes are on the crystal's structure and ground state.", "The crystal's relaxation moved far from the starting structure."]}, "run_times": {"this_property": ["r²SCAN single point, 2 runs (10 atoms): 13 s (162 k-points) and 15 s (50 k-points) on 4 vCPUs (Intel Xeon).", "r²SCAN single point with band energies, 4 runs (10 atoms, 50 k-points): from 8 s (bands at 15 k-points) to 41 s (bands at 47 k-points) on 4 vCPUs (Intel Xeon), summing to 75 s.", "r²SCAN+SOC single point with band energies (10 atoms, 50 k-points, with a search for the band edges over many further k-points): 33 s on 16 vCPUs (Intel Xeon).", "Together these used 16 vCPU-minutes."]}}